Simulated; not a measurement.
{"series": "Loss of OiPr from Ti(OiPr)Z3 as a radical, in the gas", "what_changes": "the ligand Z, which stays", "about": "These values are gathered from the members' own records, and the series may have further members that aren't given here. A pair of members is compared in the methods that have both. The methods disagree on it if two put it in opposite orders, each by more than any stated margin, and it's otherwise too close to tell if one is within that margin. Signs are counted likewise. A percentage is null where the mean size is within the margin. Agreement between methods doesn't show that they're right.", "quantities": [{"quantity": "the reaction's enthalpy at 298 K, in kJ/mol", "methods_and_checks": ["Single points, in Gaussian bases, on PBE0-D3(BJ) structures, with shared vibrational and spin–orbit terms. CCSD(T) is in a triple-zeta basis, with MP2's correction to quadruple zeta. A member may never have been made. The check that follows covers only the members that are marked as within it. On 30 measured transition metals' bond enthalpies (nearly all to F, Cl or methyl, and none of them to Zr or Hf), ωB97M-V is off by a mean of 18 kJ/mol (4.8%), and passes the marks that were set beforehand."], "members": [{"member": "TiCl3(OiPr) (Z = Cl)", "note": "ωB97M-V's reaction energy is 41 kJ/mol below CCSD(T)'s 434 (both electronic), so the main value is unsure.", "ωB97M-V": 382.0, "PBE0-D3(BJ)": 388.1, "r²SCAN-D4": 414.8, "ωB97M(2)": 417.3, "CCSD(T)": 422.7}, {"member": "Ti(NMe2)3(OiPr) (Z = NMe2, dimethylamido)", "note": "ωB97M-V's reaction energy is 37 kJ/mol below CCSD(T)'s 479 (both electronic), so the main value is unsure.", "ωB97M-V": 431.5, "PBE0-D3(BJ)": 427.4, "r²SCAN-D4": 442.1, "ωB97M(2)": 457.9, "CCSD(T)": 468.2}, {"member": "Ti(OMe)3(OiPr) (Z = OMe, methoxo)", "note": "ωB97M-V's reaction energy is 28 kJ/mol below CCSD(T)'s 420 (both electronic), so the main value is unsure.", "ωB97M-V": 382.2, "PBE0-D3(BJ)": 382.0, "r²SCAN-D4": 403.0, "ωB97M(2)": 402.3, "CCSD(T)": 410.1}, {"member": "Ti(OiPr)4 (Z = OiPr, isopropoxo)", "ωB97M-V": 392.1, "PBE0-D3(BJ)": 390.6, "r²SCAN-D4": 409.2, "ωB97M(2)": 410.6}], "agreement": {"margin": 4.0, "all methods": {"on_each_member's_sign": {"agree": 4, "disagree": 0}, "on_each_pair's_order": {"agree": 4, "disagree": 1, "too_close_to_tell": 1}}, "PBE0-D3(BJ) against ωB97M-V": {"on_each_member's_sign": {"agree": 4, "disagree": 0}, "on_each_pair's_order": {"agree": 4, "disagree": 0, "too_close_to_tell": 2}, "mean_difference": 0.075, "mean_absolute_difference_as_percent_of_the_mean_size": 0.7, "mean_absolute_difference_in_changes_between_members_as_percent_of_their_mean_size": 20.1}, "r²SCAN-D4 against ωB97M-V": {"on_each_member's_sign": {"agree": 4, "disagree": 0}, "on_each_pair's_order": {"agree": 4, "disagree": 1, "too_close_to_tell": 1}, "mean_difference": 20.3, "mean_absolute_difference_as_percent_of_the_mean_size": 5.1, "mean_absolute_difference_in_changes_between_members_as_percent_of_their_mean_size": 44.4}, "ωB97M(2) against ωB97M-V": {"on_each_member's_sign": {"agree": 4, "disagree": 0}, "on_each_pair's_order": {"agree": 4, "disagree": 1, "too_close_to_tell": 1}, "mean_difference": 25.1, "mean_absolute_difference_as_percent_of_the_mean_size": 6.3, "mean_absolute_difference_in_changes_between_members_as_percent_of_their_mean_size": 35.8}, "CCSD(T) against ωB97M-V": {"on_each_member's_sign": {"agree": 3, "disagree": 0}, "on_each_pair's_order": {"agree": 2, "disagree": 0, "too_close_to_tell": 1}, "mean_difference": 35.1, "mean_absolute_difference_as_percent_of_the_mean_size": 8.8, "mean_absolute_difference_in_changes_between_members_as_percent_of_their_mean_size": 25.9}}}, {"quantity": "the length of the bond that breaks, in Å", "methods_and_checks": ["Relaxed in PBE0-D3(BJ), in the DFT code. On 33 measured gas-phase bond lengths, PBE0-D3(BJ) is off by a mean of 0.009 Å (0.5%), and passes the marks that were set beforehand."], "members": [{"member": "TiCl3(OiPr) (Z = Cl)", "PBE0-D3(BJ)": 1.715}, {"member": "Ti(NMe2)3(OiPr) (Z = NMe2, dimethylamido)", "PBE0-D3(BJ)": 1.805}, {"member": "Ti(OMe)3(OiPr) (Z = OMe, methoxo)", "PBE0-D3(BJ)": 1.792}, {"member": "Ti(OiPr)4 (Z = OiPr, isopropoxo)", "PBE0-D3(BJ)": 1.8}]}]}